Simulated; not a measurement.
{"formula": "BaPtRhO6", "space_group": "P312", "property": "magnetocrystalline anisotropy and orbital moments", "method": {"name": "r²SCAN with spin–orbit coupling, by second variation with a local stand-in for r²SCAN's exchange–correlation kernel in the spins' response", "program": "dft", "known_error": "Our tests hardly cover such a crystal, and so don't give its error."}, "notes": ["These values belong to the calculated collinear order, which may well not be the real one, and another order would have others.", "Orbital moments are means over a site's atoms, within atomic spheres, in second variation, and positive where parallel to the atom's spin.", "With so heavy an element, second variation can be a third off a self-consistent result.", "With 4d and 5d ions we have set three insulators against measurements, whose sizes are uncertain by a factor of two or three. For SrRu₂O₆ and NaOsO₃ r²SCAN gave the measured easy axis, but a smaller size, by up to about five times, or fifteen with canting left out. For (NH₄)₂ReF₆, with rubidium standing in for its ammonium, it gave about twice the size that a powder's susceptibility suggests, and the other sign.", "The finest k-mesh has 1,568 points, with 152 empty bands and a smearing of 0.1 eV.", "The anisotropy is for 0 K, and includes the dipolar energy. We haven't tested the orbital moments against measurements.", "The remaining notes are on the crystal's structure and ground state.", "The ground state's two gaps alone don't show whether spin–orbit coupling has inverted the bands.", "The magnetic orders were compared without spin–orbit coupling, which is strong on Rh, and can change which is lowest.", "r²SCAN can choose the wrong magnetic order, or give one to a crystal that really has none."], "caution": "Some of these results are doubtful; see the notes after them.", "structure": {"cell": {"a": 5.234, "c": 5.748}, "sites": [["Ba", "1a", 0, 0, 0], ["Pt", "1d", "1/3", "2/3", 0.5], ["Rh", "1f", "2/3", "1/3", 0.5], ["O", "6l", 0.3768, 0.004, 0.3139]], "relaxed_in": "r²SCAN", "starting_structure": "a calculated one from the Alexandria database"}, "values": {"anisotropy_constant_MJ_per_m3": 9.62, "anisotropy_energy_meV_per_magnetic_atom": 8.2, "easy_axis": "c", "direction_is_clear_of_the_known_error": null, "orbital_moments_μB": {"spins along c": {"Pt": 0.047, "Rh": 0.071, "O": 0.013}, "spins along [1 −1 0]": {"Pt": 0.072, "Rh": 0.08, "O": 0.015}}}, "ground_state": {"method": "r²SCAN", "program": "dft", "energy_above_hull_meV_per_atom": 53, "magnetic_order": "antiferromagnetic", "kind_of_order_is_decided_in_this_method": false}, "notes_on_the_results": {"notes": ["In the calculated order, spins are parallel out to 5.23 Å, and opposed in all of the Rh–Rh pairs at 5.75 Å and in all at 7.77 Å. The real crystal's pattern can be another.", "These values may be far off, even in sign, since it is an insulator whose Pt has 3 of one spin's d orbitals, and 3 of the other's, over 80% full.", "Spin–orbit coupling is added to the collinear state by second variation. In r²SCAN the spin moments within atomic spheres are Pt ±0.29, Rh ±0.90, O ±0.22 μB.", "The easy axis comes out as c. Spins at right angles to it, along [1 −1 0], cost 8.19 meV per magnetic atom more, so K = 9.62 MJ/m³, to within about 0.29 from the k-points and their smearing.", "In meV per magnetic atom, the energy along [1 −1 0] less that along c is made of +8.21 from spin–orbit coupling in second variation and −0.03 from the dipolar fields of every atom's moment, an anion's too (without a sample's shape). Half the change in each element's spin–orbit energy is Ba +0.18, Pt +3.36, Rh +3.25, O +0.08. That splits what two elements cause together equally between them, and would add up to the first part if second order were exact.", "The remaining notes are on the crystal's structure and ground state.", "The magnetic order is undecided, since the lowest states are too close to rank with confidence.", "The Rh ions lie on a symmetry axis and, by a rough count from the net moment, may have their d level partly filled, and no run started from a Jahn–Teller distortion that alternates from ion to ion. So r²SCAN could have missed a gap that needs such a distortion, or an order of the orbitals or charges.", "Without a U, the gap in r²SCAN of a compound with moments on an open d shell can be several times too narrow."]}, "run_times": {"this_property": ["r²SCAN single point with force-theorem magnetic anisotropy, 2 runs (18 atoms, 196 k-points, spin-polarised): 69 s and 4.7 min (1,568-point k-mesh for the non-self-consistent bands) on 16 vCPUs (AMD EPYC).", "pymatgen, Ewald sums of magnetic dipoles: 1 s on 4 vCPUs (Intel Xeon).", "Together these used 94 vCPU-minutes."]}}